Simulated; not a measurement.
{"formula": "Ti2Ga", "space_group": "P6_3/mmc", "property": "relaxed structure and ground state", "method": {"name": "rVV10", "program": "VASP 6.6.1", "in_general": "The crystal is relaxed with density functional theory in VASP, a plane-wave PAW code, using rVV10, a nonlocal van der Waals functional, with spin. DFT starts from a learned potential's guess (PET-MAD or PET-OMat) where that lies near the starting structure, and from the starting structure too where the guess goes far. A few collinear magnetic orders are tried wherever a moment survives, and the relaxation keeps the starting symmetry unless such an order lowers it. All this is at 0 K, for perfectly ordered crystals, without zero-point energy, spin–orbit coupling or a Hubbard U. VASP gives the energies, forces and stresses, and our own optimiser moves the atoms and the cell, with the stress corrected for the finite cutoff."}, "structure": {"cell": {"a": 4.541, "c": 5.471}, "sites": [["Ti", "2a", 0, 0, 0], ["Ti", "2c", "1/3", "2/3", 0.25], ["Ga", "2d", "1/3", "2/3", 0.75]], "relaxed_in": "rVV10", "starting_structure": "a measured one from the Crystallography Open Database", "before_relaxation": {"space_group": "P6_3/mmc", "cell": {"a": 4.51, "c": 5.5}, "sites": [["Ti", "2a", 0, 0, 0], ["Ti", "2c", "1/3", "2/3", 0.25], ["Ga", "2d", "1/3", "2/3", 0.75]]}}, "values": {"volume_Å3_per_atom": 16.28, "density_g_per_cm3": 5.62, "formation_energy_eV_per_atom": -0.361, "band_gap_eV": 0.0, "magnetic_order": "none"}, "measured": ["Measured at an unlisted temperature: a = 4.510 Å and c = 5.500 Å (Poroshkovaya Metallurgiya, page 90, 1983; COD 1522382). The relaxed volume is 0.8% larger."], "notes_on_the_results": {"notes": ["Relaxed Ti₂Ga: space group P6_3/mmc, 6 atoms in the primitive cell, 16.28 Å³ per atom, 5.62 g/cm³", "Neighbours: Ti1 has 8 Ti (2 at 2.74 and 6 at 2.96 Å) and 6 Ga at 2.96 Å. Ti2 has 5 Ga (3 at 2.62 and 2 at 2.74 Å) and 6 Ti at 2.96 Å. Ga has 11 Ti (3 at 2.62, 2 at 2.74 and 6 at 2.96 Å). The shortest Ga–Ga distance is 3.79 Å.", "Formation energy: −0.361 eV per atom, from hcp Ti (space group P6_3/mmc) and α-Ga (space group Cmce).", "Magnetism: no moments. No lower state came from starting with parallel or opposed spins.", "Band gap (rVV10): none, so it is a metal. The density of states at the Fermi level, averaged over about 0.1 eV, is 1.28 per eV per atom."]}, "run_times": {"this_calculation": ["VASP, rVV10 single point, 10 runs: from 28 s (6 atoms, 288 k-points, light settings) to 3.8 min (12 atoms, 144 k-points, spin-polarised, light settings) on 16 vCPUs, summing to 12 min.", "The learned potential PET-OMat, finite-difference Hessian to precondition DFT's relaxation (6 atoms): 7 s on 4 vCPUs (Intel Xeon).", "VASP, rVV10 relaxation (6 atoms, 294 k-points, 3 steps): 2.6 min on 16 vCPUs (AMD EPYC).", "VASP, rVV10 single point with band energies (6 atoms, 567 k-points, bands at 114 k-points): 90 s on 16 vCPUs (AMD EPYC).", "Together these used 4.3 vCPU-hours."]}}